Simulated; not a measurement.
{"formula": "V8N", "space_group": "P4_2/mnm", "property": "core-level shift in X-ray photoemission", "of": {"line": "N 1s", "reference": "TiN, in space group 225"}, "method": {"name": "r²SCAN without spin–orbit coupling, with a core electron lifted to the Fermi level on one atom in a supercell of 54 atoms, and the valence electrons relaxed (ΔSCF). Our own script subtracts the reference crystal's result", "program": "VASP 6.6.1", "known_error": "In our tests on 43 lines of metals it missed the measured shifts by 0.3 eV on average, and Pd's and Pt's in intermetallics were about 0.6 too high."}, "notes": ["A positive shift is a higher binding energy than the reference's. The initial-state part is from the level's depth in the ground state, and the screening part is positive where the hole is screened less well than in the reference. Satellites, vibrations and surfaces are left out.", "The level's depth is from the crystal's own cell, and the screening part from two runs of the supercell with the same settings, with the hole and without. There the hole's atom is a species of its own, and the others may have softer PAW files.", "The reference was calculated at its measured structure."], "structure": {"cell": {"a": 8.679, "c": 2.959}, "sites": [["V", "4f", 0.1569, 0.1569, 0], ["V", "4f", 0.3876, 0.3876, 0], ["V", "8i", 0.1148, 0.6269, 0], ["N", "2a", 0, 0, 0]], "relaxed_in": "r²SCAN", "starting_structure": "a calculated one from the Materials Project"}, "values": {"binding_energy_from_the_fermi_level_eV": 397.21, "binding_energy_shift_eV": 0.04, "initial_state_part_eV": -0.07, "screening_part_eV": 0.12, "counted_from": "the Fermi level", "reference_counted_from": "the Fermi level"}, "ground_state": {"method": "r²SCAN", "program": "our DFT code", "energy_above_hull_meV_per_atom": 0, "magnetic_order": "none"}, "run_times": {"this_property": ["VASP, r²SCAN ground state with its core levels, 2 runs: 46 s (2 atoms, 22×22×22 k-mesh) and 7.6 min (18 atoms, 384 k-points) on 16 vCPUs.", "VASP, r²SCAN ΔSCF core-level binding energy from a ground state and a core-hole run, 2 runs (54 atoms): 6.1 min (4×4×4 k-mesh) and 18 min (36 k-points) on 16 vCPUs.", "Together these used 8.6 vCPU-hours.", "Its runs, timed or not, include those on its reference."]}}